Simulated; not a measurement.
{"formula": "Tl3UTe4", "space_group": "P2/c", "property": "Bader charges", "method": {"name": "r²SCAN+rVV10, with Bader's analysis of the density", "program": "our DFT code", "known_error": "In our tests on over 100 crystals, our DFT code's and VASP's mean charges of an element differed by 0.01 e in the median, and by about 0.3 e at most, in perchlorates, where our DFT code's match a calculation with all the electrons."}, "notes": ["Sites are numbered by element in the order of the structure's list, and are given only where an element's atoms differ by 0.05 e or more.", "A Bader charge is not an oxidation state: in a salt it's usually smaller, and in an alloy it also counts how the atoms share the space.", "Our own script averages the atoms' charges, and gives any maximum of the density on a bond between two like atoms of a non-metal or metalloid to those atoms.", "The values leave out spin–orbit coupling.", "The remaining notes are on the crystal's structure and ground state.", "A partly filled 5f shell has several states in r²SCAN, and a calculation can end in one that is up to 0.1 eV per atom above the lowest, with another gap and another ranking of the magnetic orders.", "The ground state's moments on uranium are the spins alone, without the orbital moments that spin–orbit coupling brings. The real moments on uranium, and their order, may be quite different, or they may vanish.", "r²SCAN+rVV10 can choose the wrong magnetic order, or give one to a crystal that really has none."], "caution": "The crystal's structure or ground state is in some doubt; see the notes after the results.", "values": {"mean_charges_e": {"Tl": 0.46, "U": 1.71, "Te": -0.77}, "charges_of_unlike_sites_e": {"Tl1": 0.51, "Tl2": 0.45, "Tl3": 0.43, "Te1": -0.74, "Te2": -0.81}, "mean_basin_volumes_Å3": {"Tl": 32.2, "U": 22.7, "Te": 42.0}}, "structure": {"cell": {"a": 8.301, "b": 9.368, "c": 7.825, "beta": 109.28}, "sites": [["Tl", "2e", 0, 0.1013, 0.25], ["Tl", "2e", 0, 0.6218, 0.25], ["Tl", "2f", 0.5, 0.8886, 0.25], ["U", "2f", 0.5, 0.3819, 0.25], ["Te", "4g", 0.2734, 0.1601, 0.0306], ["Te", "4g", 0.2859, 0.3879, 0.5005]], "relaxed_in": "r²SCAN+rVV10", "starting_structure": "a calculated one from the Alexandria database"}, "ground_state": {"method": "r²SCAN+rVV10", "program": "our DFT code", "energy_above_hull_meV_per_atom": 39, "magnetic_order": "antiferromagnetic"}, "notes_on_the_results": {"notes": ["The remaining notes are on the crystal's structure and ground state.", "The ground state's band edges weren't searched for again with spin–orbit coupling, so its gap with that may be too wide.", "In r²SCAN+rVV10, a gap as narrow as this crystal's is often half the real one, or less."]}, "run_times": {"this_property": ["Our DFT code, r²SCAN+rVV10 single point with Bader charges (32 atoms, 32 k-points, spin-polarised): 7.2 min on 16 vCPUs (Intel Xeon)."]}}